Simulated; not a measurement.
{"formula": "VCrMnAl", "space_group": "F-43m", "property": "Bader charges", "method": {"name": "r²SCAN, with Bader's analysis of the density", "program": "our DFT code", "known_error": "In our tests on over 100 crystals, our DFT code's and VASP's mean charges of an element differed by 0.01 e in the median, and by about 0.3 e at most, in perchlorates, where our DFT code's match a calculation with all the electrons."}, "notes": ["A Bader charge is not an oxidation state: in a salt it's usually smaller, and in an alloy it also counts how the atoms share the space.", "Our own script averages the atoms' charges, and gives any maximum of the density on a bond between two like atoms of a non-metal or metalloid to those atoms.", "Electrons between the atoms, as in an electride, count as an atom's unless the density has a maximum there.", "The remaining notes are on the crystal's structure and ground state.", "r²SCAN can give a metal moments that are too large, or that the real one lacks, and can choose the wrong order."], "structure": {"cell": {"a": 5.94}, "sites": [["V", "4a", 0, 0, 0], ["Cr", "4c", 0.25, 0.25, 0.25], ["Mn", "4d", 0.75, 0.75, 0.75], ["Al", "4b", 0.5, 0.5, 0.5]], "relaxed_in": "r²SCAN", "starting_structure": "a calculated one from the Open Quantum Materials Database"}, "values": {"mean_charges_e": {"V": 0.58, "Cr": -0.35, "Mn": -0.92, "Al": 0.69}, "mean_basin_volumes_Å3": {"V": 11.4, "Cr": 14.4, "Mn": 16.1, "Al": 10.4}}, "ground_state": {"method": "r²SCAN", "program": "our DFT code", "energy_above_hull_meV_per_atom": 0, "magnetic_order": "ferrimagnetic"}, "run_times": {"this_property": ["Our DFT code, r²SCAN single point with Bader charges (4 atoms, 16×16×16 k-mesh, spin-polarised): 57 s on 4 vCPUs (AMD EPYC)."]}}